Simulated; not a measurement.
{"formula": "Cs4Mg3H10", "space_group": "Cmce", "property": "point defect", "of": {"defect": "Fe on Mg's site", "site": ["Mg", "4a", 0, 0, 0]}, "method": {"name": "DD-RSH-CAM supercell at one k-point, with the atoms held where r²SCAN left them after a search in PBEsol, and corrected for its size", "program": "VASP 6.6.1, with our DFT code for the band gap and the permittivities, and pydefect 0.10.1 for the correction", "known_error": "Only four levels of V to Ni in semiconductors were checked, which were 0.5 eV from measured ones on average and up to 1.2."}, "notes": ["VASP then ran DD-RSH-CAM on four of the defect's structures and on the perfect cell, with the atoms held. Those are the states that were stable in r²SCAN or might become so, with any other spin that lay lowest in PBEsol but that neither of the two could hold, and the hybrid hasn't tested any other charge. The valence-band top is the perfect cell's highest level, moved by r²SCAN's step from its k-point to the true top, and the gap of 5.6 eV is DD-RSH-CAM's by our DFT code. DD-RSH-CAM's share of exact exchange falls from 100% at short range to 31% at long range, which is the inverse of the crystal's electronic permittivity, and is half way between at 0.4 Å.", "Where Fe has a partly filled d or f shell, its levels are less sure, since its structures and spins come from semilocal functionals, and a hybrid too can misplace such a shell.", "An electron that might trap itself beside it wasn't sought. Only the nearest neighbours are listed, so longer bonds may be left out.", "The remaining notes are on the crystal's structure and ground state.", "The measured crystal that matches it was made under high pressure, and may be only metastable at normal pressure.", "The gap in r²SCAN is typically 20 to 30% too narrow, by our tests."], "caution": "Some of these results are doubtful; see the notes after them.", "structure": {"cell": {"a": 6.236, "b": 14.729, "c": 13.708}, "sites": [["Cs", "8f", 0, 0.0464, 0.3609], ["Cs", "8f", 0, 0.2459, 0.1056], ["Mg", "4a", 0, 0, 0], ["Mg", "8f", 0, 0.1168, 0.8441], ["H", "8e", 0.25, 0.3918, 0.25], ["H", "8f", 0, 0.0235, 0.1416], ["H", "8f", 0, 0.2553, 0.3535], ["H", "16g", 0.2056, 0.0945, 0.9603]], "relaxed_in": "r²SCAN", "starting_structure": "a measured one, of the deuterated compound, from the Crystallography Open Database"}, "values": {"host_band_gap_eV": 5.65, "stable_charges": null, "transition_levels": [{"charges": "+2/+1", "above_valence_band_eV": null, "below_conduction_band_eV": null}, {"charges": "+1/0", "above_valence_band_eV": 3.28, "below_conduction_band_eV": 2.37}, {"charges": "0/-1", "above_valence_band_eV": 3.55, "below_conduction_band_eV": 2.1}]}, "ground_state": {"method": "r²SCAN", "program": "our DFT code", "energy_above_hull_meV_per_atom": 0, "magnetic_order": "none"}, "notes_on_the_results": {"notes": ["Charges from +2 to −2 were calculated, in a supercell of 102 atoms whose images lie 11.9 Å apart. There, at one mean-value k-point, away from Γ, VASP relaxed 23 defect structures with PBEsol, and then, with r²SCAN, the best at each charge that the defect held. A relaxation stops, often at its first step in the second functional, once it is predicted to gain under 4 meV more in the first or 8 meV in the second, and that gain is counted. One that runs out of steps may have up to 50 meV left. The size correction (after Kumagai and Oba) uses a static permittivity of 7.1 to 9.8 by axis. Of two sites it is on the one that is lowest at a charge of 0, by 1.16 eV in PBEsol. Its other charges were started only there, and on another site its levels may differ.", "The study in r²SCAN has these doubts. At a charge of +2, but for the move of the valence-band top to HSE06's, holes are bound hardly more deeply than in the perfect crystal, if at all, and may lie on the host. So that charge isn't counted. Whether a charge more positive than +1 is stable isn't known, since that turns on an energy that this method can't give. The hybrid ran only on its structures, so a level beside a charge of +2 isn't settled here either.", "As the Fermi level rises through the gap, the defect's charge seems to go from +2 to +1, then 0, then −1. (+2/+1) isn't settled, and came out 1.60 eV above the valence-band top and 4.05 eV below the conduction-band bottom. (+1/0) lies 3.28 eV above the valence-band top and 2.37 eV below the conduction-band bottom. (0/−1) lies 3.55 eV above the valence-band top and 2.10 eV below the conduction-band bottom.", "Counting from the valence-band top, the study from r²SCAN's energies, in HSE06's gap of 4.3 eV, has (+2/+1) at 0.35 eV; (+1/0) at 2.24 eV. That puts (+2/+1) 3.92 eV and (+1/0) 2.03 eV below HSE06's conduction-band bottom. Not all of that study's levels are settled.", "At a charge of 0, it has 6 H at 1.63 Å, where Mg had 6 H at 1.97 Å. At a charge of −1, with three unpaired electrons and 96% of the atoms' spin on one Fe, it has 6 H at 1.87 to 1.90 Å, where Mg had 6 H at 1.97 Å. At a charge of +1, with one unpaired electron and 90% of the atoms' spin on one Fe, it has 6 H at 1.60 Å, where Mg had 6 H at 1.97 Å. At a charge of +2, with two unpaired electrons and 84% of the atoms' spin on one Fe, it has 6 H at 1.59 Å, where Mg had 6 H at 1.97 Å.", "At a charge of 0, DD-RSH-CAM leaves a force of 1.1 eV/Å, net of any in the perfect cell, on an atom, so that state might gain up to some tenths of an eV by relaxing."]}, "run_times": {"this_property": ["Our DFT code, r²SCAN DFPT permittivity and Born charges with their ground state (34 atoms, 16 k-points, further k-points of its own for the field's response): 20 s on 16 vCPUs (AMD EPYC).", "Our DFT code, RPA@r²SCAN dielectric matrix at one q-point with its ground state (34 atoms, 3 k-points, 2,626 empty bands, 100 eV screening cutoff): 5.8 min on 16 vCPUs (Intel Xeon).", "Our DFT code, DD-RSH-CAM single point (34 atoms, 12 k-points): 1.8 min on 16 vCPUs (AMD EPYC).", "Our DFT code, DD-RSH-CAM's screened stand-in single point with band energies (34 atoms, 12 k-points, bands at 2 k-points): 4.5 min on 16 vCPUs (Intel Xeon).", "Our DFT code, r²SCAN single point (34 atoms, 16 k-points): 19 s on 4 vCPUs (Intel Xeon).", "Our DFT code, HSE06 single point with band energies (34 atoms, 12 k-points, bands at 2 k-points): 2.5 min on 16 vCPUs (AMD EPYC).", "Our DFT code, r²SCAN single point with band energies (34 atoms, 40 k-points, bands at 4 k-points): 7 s on 16 vCPUs (AMD EPYC).", "Our DFT code, r²SCAN DFPT Γ-point phonons, permittivity and Born charges with their ground state (34 atoms, 16 k-points, further k-points of its own for the field's response): 74 s on 16 vCPUs (AMD EPYC).", "pydefect, finite-size charge corrections, 26 runs: 2 to 3 s each on 4 vCPUs (AMD EPYC), summing to 58 s.", "Its runs, timed or not, include those on the perfect crystal, and the semilocal search for the defect's structures."]}}